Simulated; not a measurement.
{"material": "amorphous Si₅₀Al₂₅Ti₂₅ oxide", "nominal_atomic_percent": {"Al": 8.7, "O": 65.22, "Si": 17.39, "Ti": 8.7}, "how_its_cells_were_made": "The learned potential PET-MAD-S 1.6 cooled 6 melts of about 100 atoms (starting temperature 3700 to 4200 K) at 81 to 93 K/ps, with its pressure corrected to DFT's, to 45% of their starting temperature, and then to 300 K in a few ps. VASP, in r²SCAN+rVV10 without spin, then relaxed each glass's atoms and volume at 0 K. Springs kept the hot anions from pairing. So fast a quench leaves more disorder than a real glass has, and the composition may really crystallise or unmix.", "cell": "Number 2 of 6. One cell's values scatter about the glass's.", "atoms_in_the_cell": {"Al": 10, "O": 67, "Si": 18, "Ti": 8}, "structure": {"method": "A learned potential's quench, last relaxed in r²SCAN+rVV10 by our DFT code.", "cubic_cell_side_angstrom": 11.494, "positions_angstrom": {"Al": [[3.21, 0.34, 1.27], [10.08, 1.81, 4.96], [3.16, 4.06, 5.12], [8.56, 7.98, 8.65], [3.52, 10.63, 8.21], [10.86, 9.54, 8.76], [6.11, 0.64, 7.3], [7.31, 8.15, 2.1], [6.09, 9.04, 7.37], [0.59, 0.18, 0.98]], "O": [[3.36, 9.75, 9.72], [2.26, 3.75, 8.82], [3.92, 1.84, 0.9], [6.41, 5.68, 10.19], [8.21, 8.18, 10.32], [9.22, 3.67, 8.34], [5.29, 10.59, 7.78], [3.27, 0.89, 8.41], [10.2, 5.31, 6.32], [5.79, 4.97, 7.81], [10.28, 7.92, 8.54], [9.99, 1.75, 6.66], [0.84, 3.78, 1.97], [5.23, 4.18, 0.9], [0.66, 7.9, 2.46], [0.84, 10.04, 9.43], [11.16, 10.54, 1.85], [7.09, 1.54, 2.19], [7.0, 6.71, 1.28], [5.56, 8.46, 3.07], [0.77, 6.09, 0.6], [7.9, 8.11, 3.72], [6.1, 0.82, 5.54], [9.82, 10.21, 10.43], [11.0, 0.51, 4.13], [6.42, 10.8, 3.11], [3.95, 3.54, 6.66], [8.35, 0.46, 0.05], [7.89, 9.24, 7.57], [4.44, 4.74, 4.17], [11.47, 5.2, 8.77], [10.43, 8.06, 0.42], [11.42, 2.9, 4.33], [2.79, 4.29, 0.35], [10.59, 9.37, 4.05], [5.89, 7.61, 8.34], [2.03, 11.08, 0.08], [5.69, 2.29, 7.82], [0.41, 7.45, 5.14], [8.09, 6.31, 8.25], [7.93, 3.91, 0.67], [1.54, 8.52, 11.49], [4.19, 10.52, 1.82], [9.51, 1.19, 9.29], [6.3, 6.36, 4.84], [4.41, 2.97, 10.15], [1.73, 4.95, 5.51], [1.73, 0.82, 2.21], [8.13, 9.39, 1.09], [4.13, 10.34, 4.46], [2.08, 0.35, 5.17], [0.48, 3.78, 10.86], [6.45, 3.81, 5.6], [10.96, 5.36, 3.57], [8.48, 10.92, 5.46], [2.63, 2.71, 4.15], [9.81, 3.24, 2.34], [7.71, 0.28, 7.77], [2.82, 9.92, 6.77], [6.99, 4.43, 3.16], [8.47, 2.04, 4.32], [10.15, 10.53, 7.55], [8.91, 11.25, 2.88], [0.07, 2.54, 8.56], [1.76, 9.44, 4.27], [10.99, 0.96, 11.43], [6.03, 8.81, 5.68]], "Si": [[6.01, 4.84, 4.38], [1.98, 9.77, 10.52], [10.43, 10.75, 3.26], [4.96, 10.04, 3.13], [5.58, 3.65, 6.92], [1.23, 4.53, 0.57], [10.02, 2.24, 8.17], [2.69, 10.34, 5.24], [8.64, 10.69, 7.07], [11.11, 3.87, 3.01], [0.47, 7.66, 0.87], [9.71, 0.41, 10.66], [4.07, 3.29, 0.22], [6.5, 7.91, 4.47], [6.46, 6.14, 8.66], [9.17, 8.92, 11.35], [0.48, 8.52, 3.95], [0.72, 3.83, 9.25]], "Ti": [[7.41, 0.52, 4.43], [9.83, 5.34, 8.03], [0.15, 5.69, 5.23], [7.65, 11.43, 1.62], [6.65, 5.18, 0.42], [7.99, 3.18, 2.32], [1.44, 1.5, 3.96], [3.65, 2.6, 8.56]]}}, "density": {"method": "The volume that VASP's r²SCAN+rVV10 gave after the learned potential's quench.", "known_error": "It was 4% from the measured density (root mean square) in 45 oxide glasses and dense films.", "g_per_cm3": 2.44}, "thermal_conductivity": {"method": "Calculated by the harmonic theory of Allen and Feldman, in r²SCAN+rVV10 without spin, by our plane-wave PAW DFT code. That relaxed the cell's atoms again at its volume, to 0.003 eV/Å, and found its force constants by perturbation theory, at 500 eV and Γ. They were interpolated to 4×4×4 wavevectors, with the long-ranged forces of the Born charges. A mode's diffusivity sums its couplings to the others by the heat flux, and we gave that sum's delta function a Gaussian's standard deviation of 1.4 meV, which is four spacings of the lower half of the modes. The modes have Bose–Einstein statistics, and the structure is frozen at every temperature. Anharmonicity, the long free paths of sound waves, any electrons' heat and a film's interfaces are left out.", "known_error": "It usually reads low, and it failed its check on films. For about 55 bulk oxide glasses at room temperature, it gave a median 0.8 of the measured value, and 0.65 to 1.1 for eight in ten. About a quarter of those were measured as diffusivities, which we multiplied by our own heat capacities. For 19 oxide and nitride films the median was 0.8 too, but that range was 0.5 to 1.6, and it predicted the changes between one laboratory's films no better than assuming none. In–Zn and In–Ga–Zn oxides read 0.45 to 0.75, and no oxide of Hf or Zr could be checked. Other temperatures are nearly unchecked, and the cold values can be much lower still, as Si₃N₄'s was at 100 K.", "cautions": ["Some of these results are doubtful; see the notes after them."], "at_300_k_w_per_m_k": 0.883, "along_x_y_and_z_at_300_k_w_per_m_k": [0.733, 0.986, 0.929], "by_temperature_w_per_m_k": {"100 K": 0.464, "150 K": 0.629, "200 K": 0.742, "250 K": 0.823, "300 K": 0.883, "400 K": 0.965, "500 K": 1.02, "600 K": 1.05}, "notes_on_the_results": {"cautions": ["In this cell, some interpolated modes away from Γ are imaginary, and are left out."]}}, "dielectric_response": {"method": "Perturbation theory in r²SCAN+rVV10 by our DFT code, on a shifted 2×2×2 mesh, with the ions' part from the harmonic modes at Γ. One soft mode can dominate that part in a cell.", "known_error": "These weren't themselves checked against measurements. In 356 oxide cells both constants were a median 2% above those of a method in VASP, whose static constant erred by about 25% against measured oxides. That one was 1.6 to 1.8 times too high for five of nine films with much La or Zr, and only 0.4 to 0.6 of the four highest measured constants, those of Nb₂O₅, SrTa₂O₆, LaLuO₃ and a bismuth borate.", "electronic_dielectric_constant": 2.56, "static_dielectric_constant": 5.85, "mean_born_charges_e": {"Al": 2.74, "O": -1.78, "Si": 3.41, "Ti": 3.82}}, "run_times": ["r²SCAN+rVV10 relaxation, perturbation theory with a field and Allen–Feldman sums in our DFT code (103 atoms): 645 s on 16 vCPUs (AMD EPYC)."]}